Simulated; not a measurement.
{"formula": "SbAsS3", "space_group": "Pnma", "property": "phonon spectrum", "method": {"name": "harmonic phonons by finite displacements in r²SCAN+rVV10", "program": "Our DFT code for the forces and phonopy 4.13 for the interpolation, with our own scripts for the force constants and sums", "known_error": "In our tests of r²SCAN, 11 of 136 crystals with a measured structure had an imaginary mode, and in 7 crystals whose lowest mode was at 20i to 73i cm⁻¹, VASP's lay within 9 cm⁻¹ of it."}, "notes": ["The force constants are from frozen waves at 9 distinct wavevectors, on a superlattice that is at least 14 Å across.", "The LO–TO splitting is from Born charges and ε∞ found by perturbation theory in our DFT code with r²SCAN.", "The optical frequencies at Γ are without the shift of the longitudinal modes.", "The zone's boundary is listed only where a wave doubles the cell.", "The dispersion's lines are in the reciprocal axes of the conventional cell, and run from Γ up to the wave that doubles the primitive cell. A point with * is interpolated, which is least sure for the lowest branches, and can make a real mode imaginary. At ζ = 0 the longitudinal modes have their shift for that direction. A mode with * that lies below the lowest calculated one may be the interpolation's own error.", "A negative frequency is an imaginary one.", "Wavevectors q are in the reciprocal axes of the conventional cell.", "The values leave out spin–orbit coupling.", "The remaining notes are on the crystal's structure and ground state.", "The gap in r²SCAN+rVV10 is typically 20 to 30% too narrow, by our tests."], "caution": "Some of these results are doubtful; see the notes after them.", "structure": {"cell": {"a": 11.289, "b": 3.71, "c": 11.301}, "sites": [["Sb", "4c", 0.175, 0.25, 0.025], ["As", "4c", 0.0451, 0.25, 0.6256], ["S", "4c", 0.1185, 0.25, 0.4399], ["S", "4c", 0.3207, 0.25, 0.196], ["S", "4c", 0.4353, 0.25, 0.6268]], "relaxed_in": "r²SCAN+rVV10", "starting_structure": "a calculated one from the Alexandria database"}, "values": {"has_imaginary_modes": true, "most_imaginary_frequency_cm-1": -58, "most_imaginary_at": "q = (0, 1/2, 1/2)", "highest_frequency_cm-1": 386, "optical_frequencies_at_gamma_cm-1": [-49, -40, -3, 23, 34, 36, 43, 46, 47, 53, 59, 60, 69, 77, 86, 90, 91, 92, 93, 125, 128, 133, 136, 137, 138, 154, 156, 170, 172, 184, 186, 202, 203, 210, 211, 225, 227, 242, 244, 250, 252, 252, 255, 274, 274, 277, 279, 294, 299, 307, 321, 324, 334, 351, 352, 377, 378], "highest_longitudinal_frequency_at_gamma_cm-1": 386, "frequencies_at_zone_boundary_cm-1": {"q = (0, 1/2, 1/2)": [-58, -58, -57, -57, 59, 59, 61, 61, 70, 70, 72, 72, 92, 92, 102, 102, 110, 110, 113, 113, 125, 125, 132, 132, 149, 149, 153, 153, 164, 164, 165, 165, 199, 199, 201, 201, 218, 218, 219, 219, 231, 231, 233, 233, 262, 262, 265, 265, 272, 272, 278, 278, 297, 297, 301, 301, 353, 353, 354, 354], "q = (0, 1/2, 0)": [-58, -58, -57, -57, 58, 58, 61, 61, 70, 70, 72, 72, 91, 91, 102, 102, 108, 108, 114, 114, 125, 125, 133, 133, 151, 151, 153, 153, 159, 159, 167, 167, 199, 199, 202, 202, 218, 218, 221, 221, 231, 231, 233, 233, 261, 261, 269, 269, 270, 270, 277, 277, 299, 299, 299, 299, 353, 353, 354, 354], "q = (1/2, 1/2, 0)": [-51, -51, -51, -51, 65, 65, 65, 65, 70, 70, 70, 70, 100, 100, 100, 100, 112, 112, 112, 112, 130, 130, 130, 130, 154, 154, 154, 154, 162, 162, 162, 162, 199, 199, 199, 199, 220, 220, 220, 220, 232, 232, 232, 232, 261, 261, 261, 261, 275, 275, 275, 275, 300, 300, 300, 300, 353, 353, 353, 353], "q = (1/2, 1/2, 1/2)": [-51, -51, -51, -51, 65, 65, 65, 65, 70, 70, 70, 70, 99, 99, 99, 99, 113, 113, 113, 113, 129, 129, 129, 129, 154, 154, 154, 154, 162, 162, 162, 162, 199, 199, 199, 199, 221, 221, 221, 221, 232, 232, 232, 232, 259, 259, 259, 259, 277, 277, 277, 277, 299, 299, 299, 299, 353, 353, 353, 353], "q = (0, 0, 1/2)": [-45, -45, -8, -8, 17, 17, 35, 35, 36, 36, 45, 45, 58, 58, 59, 59, 83, 83, 90, 90, 94, 94, 127, 127, 135, 135, 141, 141, 152, 152, 171, 171, 185, 185, 202, 202, 210, 210, 228, 228, 243, 243, 252, 252, 255, 255, 277, 277, 278, 278, 296, 296, 312, 312, 331, 331, 351, 351, 383, 383], "q = (1/2, 0, 0)": [-39, -39, 22, 22, 28, 28, 36, 36, 39, 39, 47, 47, 48, 48, 58, 58, 81, 81, 92, 92, 111, 111, 133, 133, 142, 142, 144, 144, 166, 166, 170, 170, 181, 181, 202, 202, 210, 210, 235, 235, 243, 243, 252, 252, 267, 267, 278, 278, 282, 282, 301, 301, 313, 313, 334, 334, 353, 353, 377, 377], "q = (1/2, 0, 1/2)": [-39, -39, 27, 27, 30, 30, 31, 31, 34, 34, 47, 47, 48, 48, 62, 62, 77, 77, 92, 92, 116, 116, 134, 134, 138, 138, 146, 146, 164, 164, 170, 170, 181, 181, 202, 202, 210, 210, 233, 233, 244, 244, 252, 252, 266, 266, 278, 278, 288, 288, 289, 289, 314, 314, 329, 329, 352, 352, 379, 379]}, "dispersion_cm-1": {"(ζ, 0, 0)": {"ζ = 0": [-49, -40, -3, 0, 0, 0, 23, 34, 37, 43, 46, 48, 59, 60, 63, 69, 77, 86, 90, 91, 92, 125, 128, 129, 136, 137, 138, 153, 154, 156, 170, 172, 184, 186, 202, 203, 210, 211, 227, 237, 242, 244, 250, 252, 252, 274, 274, 274, 279, 294, 299, 302, 307, 324, 332, 334, 351, 352, 377, 379], "ζ = 1/4*": [-45, -39, 10, 15, 19, 21, 28, 35, 35, 36, 46, 50, 55, 55, 61, 69, 78, 84, 91, 91, 104, 118, 124, 134, 138, 141, 142, 149, 159, 161, 170, 171, 183, 184, 202, 203, 210, 210, 230, 236, 243, 244, 252, 252, 255, 272, 274, 276, 279, 292, 300, 301, 308, 320, 332, 335, 352, 352, 376, 378], "ζ = 1/2": [-39, -39, 22, 22, 28, 28, 36, 36, 39, 39, 47, 47, 48, 48, 58, 58, 81, 81, 92, 92, 111, 111, 133, 133, 142, 142, 144, 144, 166, 166, 170, 170, 181, 181, 202, 202, 210, 210, 235, 235, 243, 243, 252, 252, 267, 267, 278, 278, 282, 282, 301, 301, 313, 313, 334, 334, 353, 353, 377, 377]}, "(0, ζ, 0)": {"ζ = 0": [-49, -3, 0, 0, 0, 23, 34, 37, 43, 46, 47, 53, 59, 60, 61, 69, 77, 86, 91, 92, 93, 125, 128, 133, 136, 137, 138, 154, 156, 170, 172, 184, 186, 193, 202, 210, 211, 211, 225, 227, 244, 250, 252, 252, 255, 274, 274, 277, 279, 294, 299, 300, 307, 321, 324, 334, 351, 352, 377, 378], "ζ = 1/4*": [-58, -57, 37, 45, 47, 49, 54, 54, 55, 58, 70, 73, 75, 78, 90, 90, 95, 102, 104, 119, 124, 125, 127, 130, 133, 135, 137, 139, 154, 154, 177, 178, 187, 192, 192, 193, 216, 217, 233, 233, 234, 235, 246, 248, 264, 265, 265, 274, 278, 280, 285, 289, 295, 305, 307, 311, 350, 352, 365, 365], "ζ = 1/3*": [-70, -57, 24, 40, 51, 52, 54, 55, 56, 63, 67, 68, 74, 75, 96, 100, 107, 111, 112, 114, 122, 125, 137, 138, 142, 143, 146, 147, 148, 148, 173, 178, 194, 194, 195, 196, 211, 214, 225, 225, 228, 230, 244, 247, 260, 262, 270, 270, 275, 278, 279, 283, 296, 300, 303, 305, 350, 352, 360, 360], "ζ = 1/2": [-58, -58, -57, -57, 58, 58, 61, 61, 70, 70, 72, 72, 91, 91, 102, 102, 108, 108, 114, 114, 125, 125, 133, 133, 151, 151, 153, 153, 159, 159, 167, 167, 199, 199, 202, 202, 218, 218, 221, 221, 231, 231, 233, 233, 261, 261, 269, 269, 270, 270, 277, 277, 299, 299, 299, 299, 353, 353, 354, 354]}, "(0, 0, ζ)": {"ζ = 0": [-49, -40, -3, 0, 0, 0, 25, 34, 37, 43, 46, 47, 53, 59, 60, 69, 77, 89, 90, 91, 92, 93, 125, 128, 133, 137, 137, 138, 154, 156, 170, 172, 184, 186, 202, 203, 210, 211, 225, 231, 242, 244, 252, 252, 253, 255, 274, 277, 279, 280, 294, 299, 307, 321, 324, 335, 351, 352, 378, 386], "ζ = 1/4*": [-48, -41, -6, -5, 10, 17, 24, 34, 37, 42, 46, 46, 53, 59, 59, 64, 79, 87, 90, 91, 91, 95, 125, 128, 133, 136, 139, 140, 153, 155, 170, 172, 184, 186, 202, 203, 210, 211, 226, 230, 242, 243, 252, 252, 254, 255, 275, 277, 278, 279, 294, 298, 308, 318, 327, 334, 351, 352, 380, 385], "ζ = 1/2": [-45, -45, -8, -8, 17, 17, 35, 35, 36, 36, 45, 45, 58, 58, 59, 59, 83, 83, 90, 90, 94, 94, 127, 127, 135, 135, 141, 141, 152, 152, 171, 171, 185, 185, 202, 202, 210, 210, 228, 228, 243, 243, 252, 252, 255, 255, 277, 277, 278, 278, 296, 296, 312, 312, 331, 331, 351, 351, 383, 383]}}, "density_of_states": {"bin_width_cm-1": 20, "percent_of_modes": [1, 4, 7, 8, 5, 6, 8, 6, 4, 5, 5, 6, 5, 9, 6, 4, 1, 4, 2, 0], "percent_imaginary": 3.4}, "mean_frequency_cm-1": null, "zero_point_energy_meV_per_atom": null, "vibrational_entropy_J_per_K_mol_atoms": null, "isochoric_heat_capacity_J_per_K_mol_atoms": null}, "ground_state": {"method": "r²SCAN+rVV10", "program": "our DFT code", "energy_above_hull_meV_per_atom": 36, "magnetic_order": "none"}, "notes_on_the_results": {"notes": ["There are imaginary modes at 9 of the 9 wavevectors that were calculated. The lowest calculated mode is 58i cm⁻¹ at q = (0, 1/2, 1/2). It has 71% of its kinetic energy on As, 18% on S and 11% on Sb. As moves furthest. So the crystal would distort at 0 K, unless zero-point motion prevents it. Heat can make such a structure stable, which harmonic phonons can't show.", "The sums over the modes don't count as values, since they need every mode to be real. With every imaginary mode, which is 3.4% of all, taken as a real one of the same size, the sums over the zone give a mean frequency of 176 cm⁻¹, a zero-point energy of 32.7 meV per atom, and at 298 K an entropy of 35.4 and a heat capacity of 23.1 J/(K·mol of atoms). The lowest gap in the spectrum runs from 335 to 350 cm⁻¹."]}, "run_times": {"this_property": ["Our DFT code, r²SCAN+rVV10 single point (20 atoms, 48 k-points): 24 s on 4 vCPUs (AMD EPYC).", "Our DFT code, r²SCAN+rVV10 single point, 82 runs: from 12 s (20 atoms, 48 k-points) to 41 s (40 atoms, 24 k-points) on 16 vCPUs (AMD EPYC), summing to 37 min.", "Our DFT code, r²SCAN+rVV10 single point, 30 runs (80 atoms, 12 k-points): 50 to 76 s each on 16 vCPUs (AMD EPYC), summing to 30 min.", "Our DFT code, r²SCAN DFPT permittivity and Born charges with their ground state (20 atoms, 32 k-points, further k-points of its own for the field's response): 3.2 min on 4 vCPUs (Intel Xeon 6975P-C).", "phonopy, phonon spectrum and thermal properties from given force constants (20 atoms): 4 s on 4 vCPUs (AMD EPYC).", "phonopy, phonon density of states from given force constants (20 atoms): 2 s on 4 vCPUs (AMD EPYC).", "phonopy, phonon dispersion from given force constants (20 atoms): 2 s on 4 vCPUs (AMD EPYC).", "Together these used 18 vCPU-hours."]}}